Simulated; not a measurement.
{"formula": "Tl3TeCl7", "space_group": "Cm", "property": "spin–orbit splittings at the band edges", "method": {"name": "r²SCAN with spin–orbit coupling", "program": "dft", "known_error": "In our tests on 11 semiconductors with no atom heavier than tellurium, r²SCAN's split-off energies were typically 5% under the measured ones (in Carrier and Wei, arXiv:cond-mat/0403409), while its gaps are usually too narrow, and its spin splittings have had only one test against measurement (Sakano et al., arXiv:1205.3005)."}, "notes": ["The bands, and so the gap, were made self-consistent with spin–orbit coupling, with no atom moved.", "Coordinates of k are in the reciprocal axes of the conventional cell.", "The remaining notes are on the crystal's structure and ground state.", "Without spin–orbit coupling, the gap in r²SCAN+rVV10 of a halide of Tl or Pb is typically about 10% too narrow.", "With spin–orbit coupling a gap in r²SCAN+rVV10 is usually too narrow, so it needn't be nearer the real one than the gap without."], "caution": "The crystal's structure or ground state is in some doubt; see the notes after the results.", "structure": {"cell": {"a": 11.014, "b": 9.215, "c": 8.386, "beta": 123.94}, "sites": [["Tl", "2a", 0, 0, 0], ["Tl", "4b", 0.0078, 0.2908, 0.5497], ["Te", "2a", 0.5037, 0, 0.0417], ["Cl", "2a", 0.326, 0, 0.1433], ["Cl", "2a", 0.6898, 0, 0.949], ["Cl", "2a", 0.9891, 0, 0.6416], ["Cl", "4b", 0.1475, 0.297, 0.2825], ["Cl", "4b", 0.3512, 0.1929, 0.7832]], "relaxed_in": "r²SCAN+rVV10", "starting_structure": "a calculated one from the Alexandria database"}, "values": {"r²SCAN_gap_without_the_coupling_eV": 2.5, "r²SCAN_gap_with_the_coupling_eV": 2.39, "valence_top_at": "zone-boundary point k = (0, 1, 0)", "conduction_bottom_at": "Γ", "valence_spin_splitting_meV": 0, "valence_spin_splitting_coefficient_α_eV_Å": "under 0.05", "conduction_spin_splitting_meV": 0, "conduction_spin_splitting_coefficient_α_eV_Å": "under 0.05"}, "ground_state": {"method": "r²SCAN+rVV10", "program": "dft", "energy_above_hull_meV_per_atom": 65, "magnetic_order": "none"}, "notes_on_the_results": {"notes": ["Without the coupling, the conduction edge at Γ has three levels within 1.16 eV. With it, the second pair of levels there lies 953 meV higher than the first, and the third 1.40 eV higher. The closest fit to one threefold level has a split-off energy of 662 meV. That doesn't count as a value, since levels so far apart may be unrelated, and fit by chance.", "Without the coupling, the valence edge isn't a threefold level that lies clear of the other bands, so it gets no split-off energy.", "Spins at the valence edge: the band's two branches lie within 1 meV of each other. Near the zone-boundary point k = (0, 1, 0) they have no splitting that is linear in k, or one with a coefficient under 0.05 eV Å. The fit gives about 0.041, which is too small to be resolved here.", "Spins at the conduction edge: the band's two branches lie within 1 meV of each other. Near Γ they have no splitting that is linear in k, or one with a coefficient under 0.05 eV Å. The fit gives about 0.043, which is too small to be resolved here.", "The remaining notes are on the crystal's structure and ground state.", "The crystal's relaxation moved far from the starting structure."]}, "run_times": {"this_property": ["r²SCAN single point, 2 runs (11 atoms): 15 s (36 k-points) and 36 s (120 k-points) on 4 vCPUs (Intel Xeon).", "r²SCAN single point with band energies (11 atoms, 36 k-points, bands at 76 k-points): 13 s on 16 vCPUs (Intel Xeon).", "r²SCAN single point with band energies (11 atoms, 36 k-points, bands at 23 k-points): 28 s on 4 vCPUs (Intel Xeon).", "r²SCAN+SOC single point with band energies (11 atoms, 36 k-points, with a search for the band edges over many further k-points): 61 s on 16 vCPUs (Intel Xeon).", "Together these used 25 vCPU-minutes."]}}